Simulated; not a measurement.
{"formula": "Cs2LiHSe", "space_group": "Amm2", "property": "spin–orbit splittings at the band edges", "method": {"name": "r²SCAN with spin–orbit coupling", "program": "dft", "known_error": "In our tests on 11 semiconductors with no atom heavier than tellurium, r²SCAN's split-off energies were typically 5% under the measured ones (in Carrier and Wei, arXiv:cond-mat/0403409), while its gaps are usually too narrow, and its spin splittings have had only one test against measurement (Sakano et al., arXiv:1205.3005)."}, "notes": ["The bands, and so the gap, were made self-consistent with spin–orbit coupling, with no atom moved.", "Coordinates of k are in the reciprocal axes of the conventional cell.", "The remaining notes are on the crystal's structure and ground state.", "The gap in r²SCAN+rVV10 is typically 20 to 30% too narrow, by our tests."], "structure": {"cell": {"a": 4.43, "b": 4.864, "c": 14.722}, "sites": [["Cs", "2a", 0, 0, 0], ["Cs", "2b", 0.5, 0, 0.291], ["Li", "2a", 0, 0, 0.6769], ["H", "2a", 0, 0, 0.8002], ["Se", "2b", 0.5, 0, 0.5989]], "relaxed_in": "r²SCAN+rVV10", "starting_structure": "a calculated one from the Alexandria database"}, "values": {"r²SCAN_gap_without_the_coupling_eV": 2.7, "r²SCAN_gap_with_the_coupling_eV": 2.64, "valence_top_at": "near k = (0, 0.2, 0)", "conduction_bottom_at": "near k = (0, 0.51, 0.01)", "valence_spin_splitting_meV": 83, "conduction_spin_splitting_meV": 5}, "ground_state": {"method": "r²SCAN+rVV10", "program": "dft", "energy_above_hull_meV_per_atom": 65, "magnetic_order": "none"}, "notes_on_the_results": {"notes": ["Without the coupling, neither edge is a threefold level that lies clear of the other bands, so no split-off energy is given.", "Spins at the valence edge: the band's two branches lie 83 meV apart, with their spins along [1 0 0]. The edge is a valley away from the k-points at which time reversal makes them meet, so it has no linear coefficient. Of such points the band comes nearest to the edge at Γ, 57 meV lower, near which its branches part by 2αk, with α of 0.43 eV Å along [0 1 0], 0.15 along [1 0 0], and next to nothing at right angles to both.", "Spins at the conduction edge: the band's two branches lie 5.1 meV apart. The edge is a valley away from the k-points at which time reversal makes them meet, so it has no linear coefficient."]}, "run_times": {"this_property": ["r²SCAN single point, 2 runs (5 atoms): 11 s (75 k-points) and 12 s (240 k-points) on 4 vCPUs (Intel Xeon).", "r²SCAN single point with band energies, 2 runs (5 atoms, 75 k-points): 12 s (bands at 19 k-points) and 15 s (bands at 84 k-points) on 4 vCPUs (Intel Xeon).", "r²SCAN+SOC single point with band energies (5 atoms, 75 k-points, with a search for the band edges over many further k-points): 13 s on 16 vCPUs (Intel Xeon).", "Together these used 6.8 vCPU-minutes."]}}